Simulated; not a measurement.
{"formula": "RbTlWS4", "space_group": "P2_1/m", "property": "band gap", "method": {"name": "HSE06, without phonons or spin–orbit coupling, but for the values that name the coupling", "program": "dft", "known_error": "In our tests on 150 semiconductors to which it gave 1 to 4 eV, HSE06 missed the measured gap by 0.3 eV on average, and was up to about 1 eV too narrow in ionic ones."}, "notes": ["The change that spin–orbit coupling makes to the gap is from HSE06 made self-consistent with it.", "Coordinates of k are in the reciprocal axes of the conventional cell."], "caution": "The crystal's structure or ground state is in some doubt; see the notes after the results.", "structure": {"cell": {"a": 6.803, "b": 6.903, "c": 9.358, "beta": 109.6}, "sites": [["Rb", "2e", 0.2028, 0.25, 0.0202], ["Tl", "2e", 0.3078, 0.25, 0.5807], ["W", "2e", 0.8194, 0.25, 0.2297], ["S", "2e", 0.5858, 0.25, 0.3434], ["S", "2e", 0.674, 0.25, 0.981], ["S", "4f", -0.0224, 0.0036, 0.6971]], "relaxed_in": "r²SCAN+rVV10", "starting_structure": "a calculated one from the Alexandria database"}, "values": {"band_gap_eV": 2.8, "gap_type": "indirect", "valence_top_at": "zone-boundary point k = (0.5, 0, 0)", "conduction_bottom_at": "Γ", "least_direct_gap_eV": 2.97, "least_direct_gap_at": "Γ", "band_gap_with_spin_orbit_eV": 2.75, "least_direct_gap_with_spin_orbit_eV": 2.93}, "ground_state": {"method": "r²SCAN+rVV10", "program": "dft", "energy_above_hull_meV_per_atom": 19, "band_gap_eV": 2.24, "band_gap_with_spin_orbit_eV": 2.2, "magnetic_order": "none"}, "notes_on_the_results": {"notes": ["The remaining notes are on the crystal's structure and ground state.", "The crystal's relaxation moved far from the starting structure."]}, "run_times": {"this_property": ["HSE06 single point with band energies, 2 runs (14 atoms): 9 s (12 k-points, bands at 2 k-points) and 26 s (24 k-points, bands at 7 k-points) on 16 vCPUs.", "HSE06+SOC single point with band energies (14 atoms, 12 k-points, bands at 2 k-points): 2.8 min on 16 vCPUs (Intel Xeon).", "Together these used 53 vCPU-minutes."]}}